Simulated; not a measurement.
{"formula": "Y2Cu2Si", "space_group": "C2/c", "property": "electric field gradients and quadrupole couplings", "method": {"name": "r²SCAN", "program": "dft", "known_error": "These runs use the DFT code's usual PAW data, as the ground state did."}, "notes": ["The gradients are for atoms at rest. Vzz is the tensor's principal value of largest size. A coupling is the size of eQVzz/h, for the isotope's tabulated quadrupole moment Q (Stone, IAEA, INDC(NDS)-0833, 2021).", "The gradients are those of the magnetic state, whose order, uneven filling of the orbitals or slight distortion can give a site a gradient or an asymmetry that the structure's symmetry forbids. Where it makes a site's atoms differ, the largest is given. An NQR line leaves out the hyperfine field of that order, which would split it."], "caution": "Some of these results are doubtful; see the notes after them.", "structure": {"cell": {"a": 9.349, "b": 5.482, "c": 7.551, "beta": 102.81}, "sites": [["Y", "8f", 0.1495, 0.129, 0.1497], ["Cu", "8f", 0.1322, 0.3702, 0.5003], ["Si", "4e", 0, 0.639, 0.25]], "relaxed_in": "r²SCAN", "starting_structure": "a calculated one from the Alexandria database"}, "values": {"sites": {"Y": {"Vzz_1e21_V_per_m2": 4.5, "asymmetry": 0.77}, "Cu": {"Vzz_1e21_V_per_m2": 3.48, "asymmetry": 0.06, "Vzz_axis": "at 86° to its shortest bond (to Si)", "isotope": "63Cu", "quadrupole_coupling_size_MHz": 18.5, "highest_NQR_line_MHz": 9.26}, "Si": {"Vzz_1e21_V_per_m2": -0.52, "asymmetry": 0.48}}}, "ground_state": {"method": "r²SCAN", "program": "dft", "energy_above_hull_meV_per_atom": 94, "magnetic_order": "antiferromagnetic"}, "notes_on_the_results": {"notes": ["Among the atoms of Cu, Vzz lies along 2 different directions.", "By Löwdin's projections in the DFT code, Cu's d orbitals hold 9.68 electrons, and dxy + dx²−y² − (dxz + dyz)/2 − dz² is +0.01, with z along the axis of Vzz. These counts move charge from anions to cations, so they compare only between sites with like neighbours, and to about 0.03 electron. A positive imbalance makes Vzz more positive, but uneven p orbitals, which aren't counted, often outweigh it.", "At Y and Si, a coarser mesh of k-points may change the gradient by up to a quarter, or by 0.04 × 10²¹ V/m² where it is small.", "The remaining notes are on the crystal's structure and ground state.", "Only some starts reach its moments, and DFT often gives such a metal moments that the real one lacks, so this one's may not be real."]}, "run_times": {"this_property": ["r²SCAN single point with electric field gradients (20 atoms, 480 k-points, spin-polarised): 5.0 min on 16 vCPUs (Intel Xeon).", "r²SCAN single point with electric field gradients on a coarser k-mesh as a check (20 atoms, 240 k-points, spin-polarised): 2.6 min on 16 vCPUs (Intel Xeon).", "r²SCAN single point, 2 runs (20 atoms, 270 k-points, spin-polarised): 95 s to 2.0 min each on 16 vCPUs (AMD EPYC).", "Together these used 3.0 vCPU-hours."]}}